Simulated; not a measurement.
{"formula": "InGa3As4", "space_group": "P-43m", "property": "band gap", "method": {"name": "HSE06, without phonons or spin–orbit coupling, but for the values that name the coupling", "program": "dft", "known_error": "In our tests on 150 semiconductors to which it gave 1 to 4 eV, HSE06 missed the measured gap by 0.3 eV on average, and was up to about 1 eV too narrow in ionic ones."}, "notes": ["The change that spin–orbit coupling makes to the gap is from HSE06 made self-consistent with it.", "In our tests on 16 gaps under 4 eV, HSE06 with the coupling was 0.2 eV narrower than measured on average, and it can be 1 eV narrower in an ionic crystal."], "values": {"band_gap_eV": 1.0, "gap_type": "direct", "valence_top_at": "Γ", "conduction_bottom_at": "Γ", "least_direct_gap_eV": 1.0, "band_gap_with_spin_orbit_eV": 0.88, "least_direct_gap_with_spin_orbit_eV": 0.88}, "measured": ["Measured on In0.25Ga0.75As (alloy, F-43m): band gap 1.18 eV (film, strained on GaAs, optical measurement)."], "structure": {"cell": {"a": 5.757}, "sites": [["In", "1a", 0, 0, 0], ["Ga", "3c", 0, 0.5, 0.5], ["As", "4e", 0.2596, 0.2596, 0.2596]], "relaxed_in": "r²SCAN+rVV10", "starting_structure": "an ordered model of a disordered alloy, made by putting other elements into a structure from the Materials Project or the Crystallography Open Database and relaxing it with the learned potential PET-OMat"}, "ground_state": {"method": "r²SCAN+rVV10", "program": "dft", "energy_above_hull_meV_per_atom": 20, "band_gap_eV": 0.62, "magnetic_order": "none"}, "run_times": {"this_property": ["HSE06 single point with band energies (8 atoms, 5×5×5 k-mesh, bands at 1 k-point): 34 s on 16 vCPUs (AMD EPYC).", "r²SCAN+SOC single point with band energies (8 atoms, 54 k-points, with a search for the band edges over many further k-points): 10 s on 16 vCPUs (AMD EPYC).", "HSE06+SOC single point (8 atoms, 5×5×5 k-mesh): 2.2 min on 16 vCPUs (AMD EPYC).", "r²SCAN single point, 2 runs (8 atoms): 5 s (54 k-points) and 7 s (256 k-points) on 4 vCPUs (AMD EPYC).", "r²SCAN single point with band energies, 2 runs (8 atoms, 128 k-points): 5 s (bands at 2 k-points) and 11 s (bands at 48 k-points) on 4 vCPUs (AMD EPYC).", "Together these used 50 vCPU-minutes."]}}